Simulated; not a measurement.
{"formula": "CaAg4Al", "space_group": "Cmmm", "property": "Bader charges", "method": {"name": "r²SCAN, with Bader's analysis of the density", "program": "our DFT code", "known_error": "In our tests on over 100 crystals, our DFT code's and VASP's mean charges of an element differed by 0.01 e in the median, and by about 0.3 e at most, in perchlorates, where our DFT code's match a calculation with all the electrons."}, "notes": ["Sites are numbered by element in the order of the structure's list, and are given only where an element's atoms differ by 0.05 e or more.", "A Bader charge is not an oxidation state: in a salt it's usually smaller, and in an alloy it also counts how the atoms share the space.", "Our own script averages the atoms' charges, and gives any maximum of the density on a bond between two like atoms of a non-metal or metalloid to those atoms.", "Electrons between the atoms, as in an electride, count as an atom's unless the density has a maximum there."], "structure": {"cell": {"a": 5.691, "b": 9.227, "c": 4.582}, "sites": [["Ca", "2a", 0, 0, 0], ["Ag", "4f", 0.25, 0.25, 0.5], ["Ag", "4i", 0, 0.3443, 0], ["Al", "2c", 0.5, 0, 0.5]], "relaxed_in": "r²SCAN", "starting_structure": "a calculated one, made by putting other elements into a structure from the Materials Project or the Crystallography Open Database and relaxing it with the learned potential PET-OMat"}, "values": {"mean_charges_e": {"Ca": 1.45, "Ag": -0.62, "Al": 1.03}, "charges_of_unlike_sites_e": {"Ag1": -0.59, "Ag2": -0.64}, "mean_basin_volumes_Å3": {"Ca": 15.0, "Ag": 22.9, "Al": 13.7}}, "ground_state": {"method": "r²SCAN", "program": "our DFT code", "energy_above_hull_meV_per_atom": 0, "magnetic_order": "none"}, "run_times": {"this_property": ["Our DFT code, r²SCAN single point with Bader charges (6 atoms, 756 k-points): 22 s on 4 vCPUs (AMD EPYC)."]}}